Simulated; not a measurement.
{"formula": "CrMn2AsN", "space_group": "I-42m", "property": "orbital make-up of the electronic states", "method": {"name": "r²SCAN, with Löwdin's projections of the states", "program": "our DFT code", "known_error": "In our tests on 61 crystals, our DFT code and VASP agreed within 0.05 eV on a centre and 1 point on a share nine times in ten, but another choice of orbitals often changes a share by 10 to 60% of itself, and typically moves a centre by 0.1 eV, or by 0.3 for an early metal's d and 0.7 for a metal's p."}, "notes": ["Our DFT code projects the states on free atoms' orbitals, made orthogonal by Löwdin's method, and our own script averages over energy, so counts and shares are approximate.", "A shell's centre is the mean energy of the middle 80% of its filled states, over all its element's atoms, and its marks are the means around their 10% and 90% points. Its count includes its share of the bonds, so a formally empty shell has one too.", "What a shell has below the lowest energy that is counted, as in the 2s bands of N, O and F, is left out, so its count can be short.", "Energies are from the Fermi level, and states are counted down to −12 eV, or −17 for As 4s. A shell may have gaps between its marks, so its centre is a mean and needn't be a level. Weight in a distant band can pull a mark far out, and the centre too.", "Densities of states are of both spins, and are converged to about 5%, except beside narrow peaks and in dips. Those at the Fermi level are averaged over about 0.1 eV, so beside a steep edge they take in its tail.", "The rest of the states lies in shells that aren't named, such as most elements' outer s, or in no orbital, as between the atoms. Most metals' empty p shells aren't projected on, so their neighbours' counts and shares take in part of that weight.", "The remaining notes are on the crystal's structure and ground state.", "A non-collinear magnetic order, of which none was calculated, may be lower.", "r²SCAN can give a metal moments that are too large, or that the real one lacks, and can choose the wrong order.", "r²SCAN's large moments on Mn made several metals' volumes over 5% too large in our tests."], "caution": "The crystal's structure or ground state is in some doubt; see the notes after the results.", "structure": {"cell": {"a": 5.633, "c": 8.401}, "sites": [["Cr", "4c", 0, 0.5, 0], ["Mn", "8i", 0.2029, 0.2029, 0.2376], ["As", "2a", 0, 0, 0], ["As", "2b", 0, 0, 0.5], ["N", "4d", 0, 0.5, 0.25]], "relaxed_in": "r²SCAN", "starting_structure": "a calculated one, made by putting other elements into a structure from the Materials Project or the Crystallography Open Database and relaxing it with the learned potential PET-OMat"}, "values": {"filled_shells": {"Cr 3d": {"electrons_per_atom": 4.8, "centre_eV": -2.49, "lower_mark_eV": -5.5, "upper_mark_eV": -1.0}, "Mn 3d": {"electrons_per_atom": 5.5, "centre_eV": -3.46, "lower_mark_eV": -5.9, "upper_mark_eV": -1.4}, "As 4s": {"electrons_per_atom": 1.7, "centre_eV": -11.91, "lower_mark_eV": -12.5, "upper_mark_eV": -6.3}, "As 4p": {"electrons_per_atom": 4.2, "centre_eV": -4.09, "lower_mark_eV": -6.5, "upper_mark_eV": -1.1}, "N 2p": {"electrons_per_atom": 4.4, "centre_eV": -5.64, "lower_mark_eV": -7.3, "upper_mark_eV": -2.2}}, "states_at_the_fermi_level_per_eV_per_atom": 0.32, "mean_states_per_eV_per_atom_in_ranges_from_the_fermi_level": {"−1.5 to 0 eV": 0.42, "−0.3 to 0 eV": 0.35, "0 to 0.3 eV": 0.36, "0 to 1.5 eV": 0.6}, "shares_at_the_fermi_level_percent": {"Mn 3d": 42, "Cr 3d": 24, "As 4p": 17, "N 2p": 4, "As 4s": 1, "the rest": 11}, "states_at_the_fermi_level_per_eV_per_atom_of_its_element": {"Cr 3d": 0.38, "Mn 3d": 0.34, "As 4s": 0.019, "As 4p": 0.27, "N 2p": 0.071}}, "ground_state": {"method": "r²SCAN", "program": "our DFT code", "energy_above_hull_meV_per_atom": 105, "magnetic_order": "antiferromagnetic"}, "notes_on_the_results": {"notes": ["Within 1.5 eV of the Fermi level the density of states, per eV and atom and averaged over about 0.1 eV, is highest (0.96) at the upper end of that range. Within 1.5 eV of the Fermi level it is lowest (0.29) at −0.70 eV.", "The remaining notes are on the crystal's structure and ground state.", "The crystal's relaxation began in space group I4/mcm with 10 atoms in the primitive cell, and didn't keep that symmetry.", "Against the structure on which the magnetic orders were first compared, the lowest one's relaxation strains the crystal by up to 2.7% and shifts atoms by up to 0.15 Å."]}, "run_times": {"this_property": ["Our DFT code, r²SCAN single point with density of states (20 atoms, 245 k-points, 1,152-point k-mesh for the density of states, spin-polarised): 2.8 min on 16 vCPUs (AMD EPYC)."]}}